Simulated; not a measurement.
{"formula": "Sr3Ir4Si4", "space_group": "I-43m", "property": "relaxed structure and formation energy", "method": {"name": "r²SCAN", "program": "our DFT code", "known_error": "On alloys and other crystals with few anions or none in our tests, it missed measured formation enthalpies by 0.05 eV per atom and volumes by 1.5% on average. Its competing phases and elements may have used any of our builds. Put on one zero, their energies agreed within 0.13 meV per atom in nine of ten, but about one magnetic run in fifty ended in another state."}, "notes": ["A learned potential took the relaxation's first steps, and DFT finished it. No distortion of lower symmetry was looked for, except any that an order of spins or orbitals brings, so the crystal may be unstable against one.", "The values with spin–orbit coupling rest on a further run, with no atom moved. All the others leave it out. In our tests on six compounds, our DFT code and VASP differed by 0.01 eV per atom on average in the coupling's effect on the formation energy.", "The hull is built from a list of measured and predicted phases of these elements, in the same method. Most of those were relaxed by a learned potential and then loosely by DFT, which in a few left the potential's cell as it was.", "In our tests the cohesive energies of 22 transition metals missed by 0.4 eV per atom on average, and a compound carries its elements' errors in proportion.", "The states at the Fermi level are averaged over about 0.1 eV.", "The formation energy is relative to fcc Sr (ferromagnetic in r²SCAN, unlike the real metal; the moments lower that metal by about 8 meV per Sr atom), fcc Ir and diamond Si.", "Our list of phases has no other structure of this formula, so none was compared."], "values": {"formation_energy_eV_per_atom": -0.872, "energy_above_hull_meV_per_atom": 13, "cohesive_energy_eV_per_atom": 5.65, "band_gap_eV": 0.0, "states_at_fermi_level_per_eV_per_atom": 0.49, "unenhanced_sommerfeld_coefficient_mJ_per_K2_per_mol_of_atoms": 1.14, "density_g_per_cm3": 8.79, "volume_Å3_per_atom": 19.65, "magnetic_order": "none", "formation_energy_with_spin_orbit_eV_per_atom": -0.857, "band_gap_with_spin_orbit_eV": 0.0, "states_at_fermi_level_with_spin_orbit_per_eV_per_atom": 0.45, "dimensions_of_bonding": 3, "is_polar": false, "nearest_neighbours_Å": {"Ir–Si": 2.34, "Sr–Si": 3.09}, "neighbours": {"Sr": "8 Si (4 at 3.09 and 4 at 3.66 Å), 4 Ir at 3.11 Å and 4 Sr at 3.78 Å", "Ir": "4 Si (1 at 2.34 and 3 at 2.48 Å), 3 Ir at 2.94 Å and 3 Sr at 3.11 Å", "Si": "4 Ir (1 at 2.34 and 3 at 2.48 Å) and 6 Sr (3 at 3.09 and 3 at 3.66 Å)"}, "shortest_distances_of_other_pairs_Å": {"Si–Si": 3.92}, "lowest_mixture_of_other_formulas": [{"formula": "SrIrSi", "space_group": "P4/nmm", "share_of_atoms": 0.545, "formation_energy_eV_per_atom": -0.824, "structure_is_from": "OQMD"}, {"formula": "SrIr2Si2", "space_group": "I4/mmm", "share_of_atoms": 0.455, "formation_energy_eV_per_atom": -0.959, "structure_is_by_analogy": true}], "energy_above_that_mixture_meV_per_atom": 13}, "structure": {"cell": {"a": 7.562}, "sites": [["Sr", "6b", 0, 0.5, 0.5], ["Ir", "8c", 0.1376, 0.1376, 0.1376], ["Si", "8c", 0.3166, 0.3166, 0.3166]], "relaxed_in": "r²SCAN", "before_relaxation": {"source": "a calculated one, made by putting other elements into a structure from the Materials Project or the Crystallography Open Database and relaxing it with the learned potential PET-OMat", "space_group": "I-43m", "cell": {"a": 7.609}, "sites": [["Sr", "6b", 0, 0.5, 0.5], ["Ir", "8c", 0.1366, 0.1366, 0.1366], ["Si", "8c", 0.3159, 0.3159, 0.3159]]}}, "notes_on_the_results": {"notes": ["The relaxed crystal is itself among the listed phases, one built by analogy with a form of Ca₃Ir₄Si₄.", "No lower state came from starting with parallel or opposed spins."]}, "run_times": {"relaxation_and_ground_state": ["The learned potential PET-MAD, first guess at the structure, which DFT may not use (11 atoms): 11 s on 4 vCPUs (Intel Xeon).", "Our DFT code, r²SCAN single point, 11 runs: from 5 s (11 atoms, 4×4×4 k-mesh, spin-polarised) to 70 s (22 atoms, 108 k-points, spin-polarised, light settings) on 4 vCPUs, summing to 5.4 min.", "Our DFT code, r²SCAN relaxation (11 atoms, 6×6×6 k-mesh, 4 steps): 16 s on 4 vCPUs (Intel Xeon 6975P-C).", "Our DFT code, r²SCAN single point with band energies (11 atoms, 6×6×6 k-mesh, bands at 50 k-points): 12 s on 4 vCPUs (AMD EPYC 9R45).", "Our DFT code, r²SCAN single point with density of states (11 atoms, 5×5×5 k-mesh, 10×10×10 k-mesh for the density of states): 10 s on 4 vCPUs (AMD EPYC 9R45).", "Our DFT code, r²SCAN+SOC single point with density of states (11 atoms, 5×5×5 k-mesh, 10×10×10 k-mesh for the density of states): 56 s on 4 vCPUs (Intel Xeon 6975P-C).", "Together these used 29 vCPU-minutes."]}}